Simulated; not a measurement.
{"fragment": "CH2C(CH2)N", "formula": "C3H4N", "covered_by": "Si*, 18 in the cell, or 15.6 a nm²", "face": "NiSi₂(111)", "about": "Part of a network of reactions for the thermal atomic layer deposition of NiSi2 on itself. The slab was cut from the crystal at rev-vdW-DF2's lattice (a = 5.437 Å), and is 10.9 Å thick, with its lowest 50% of atoms held and Si outermost. In rev-vdW-DF2 it had the lowest surface energy of 18 endings of 9 low-index faces that aren't polar, each in its smallest cell, at chemical potentials midway between those of the film's equilibria with its two neighbouring solids. In rev-vdW-DF2's tests of this slab with Cl, CO and an adatom, a finer k-mesh than the energies' moved an energy of adsorption by up to 0.02 eV (2.5%), a wider cell (where the site was the same) by 0.009 eV (1.1%), and more held layers by 0.01 eV (1.2%), where the percentages are of those energies' mean size.", "method": "Plane-wave PAW DFT in our DFT code. rev-vdW-DF2 made the structures and vibrations, from starts that learned potentials proposed, and r²SCAN+rVV10, optB88-vdW and RPBE are single points on those structures. optB88-vdW is close kin to rev-vdW-DF2, so their agreement shows little. RPBE has no dispersion, so it binds large fragments too weakly, to the slab and to each other. A star marks what is adsorbed. Energies are electronic, with no zero-point energy unless they say so. PET-MAD ran with D3 dispersion. The slab is Ni36Si72, with its lowest 54 atoms held, in a cell of 1.15 nm² by 30 Å, with a dipole correction. Its k-mesh is 2×2 shifted for structures and 3×3 shifted for energies, which are extrapolated from a Gaussian smearing of 0.2 eV. Each energy had a search for lower electronic states. rev-vdW-DF2's also tested for a magnet, and the other methods have spin only where it found one. In a bond or a structure the slab's atoms are marked (s) and the layer's (l), and z is from the slab's highest atom under the layer alone. Atoms count as bonded within 1.22 times the sum of their covalent radii plus 0.1 Å, and hollows of different stacking aren't told apart. Wavenumbers are with the slab held still, so by the reduced mass the stretch of a bond to one of its atoms is too low, by up to about half where that atom is much the lighter. The layer is held still too, so the stretch of a heavy atom's bond to one of its light atoms can be several times too low. The layer serves as the surface. Its atoms stay near their places in the lowest arrangement found in which all touch the slab, and none of the slab's moves by over about 1.8 Å. Each energy is taken against that layer alone. Whatever the equation names is added to the whole layer. Whether such a layer would form, or last at a process's temperature, isn't tested here.", "the_layer_alone_in_rev-vdW-DF2": {"copies_by_their_bonds": {"Si to 1 Ni and 3 Si": 9, "Si to 1 Si": 9}, "contacts_of_bonding_length_between_copies": {"Si–Si": 27}}, "known_errors": ["Against 9 binding energies of H, O and small molecules on Ru, Rh and Ir, derived from measurements, the mean absolute error was 0.33 eV (29% of the mean size) in rev-vdW-DF2, 0.49 (43%) in r²SCAN+rVV10, 0.33 (29%) in optB88-vdW and 0.29 (25%) in RPBE. In rev-vdW-DF2, all of them were too strong. RPBE's error is mostly that of NH₃ and two alkanes, which it binds too weakly or not at all. In rev-vdW-DF2, 7 differences between them of over 0.2 eV (0.61 on average) were 25% off, and 100% had the right sign. So rev-vdW-DF2 missed our pass mark (0.2 eV and 25%, with differences under 50% off and 85% right in sign). Trends between faces are barely tested. No measured case had a halogen, a precursor or a large ligand, or was on Mo or a compound.", "That check is of clean faces. Among spectators only two values were checked, water's binding among O on Ru and CO's barrier to burning among O on Rh (with 0.44 of a layer, against the measured 0.5), and the mean absolute error was 0.18 eV (20% of the mean size) in rev-vdW-DF2, 0.33 (37%) in r²SCAN+rVV10, 0.18 (21%) in optB88-vdW and 0.27 (30%) in RPBE. These are too few for a pass.", "A lower arrangement may exist. A fragment that is no step's reactant has seldom had such a start.", "Of 161 random states and tops on covered faces, a search twice as long from another seed found one lower by over 0.1 eV for 29 (18%), by 1.12 eV at most, and only a higher one for 25. It found one for 1 of the 2 that had none.", "In 14 random cases with no spin in the narrower cells, VASP's r²SCAN+rVV10 gave the saddles' heights over their two ends within 0.008 eV of this program's on average (1.0% of their mean size), and 0.04 eV at worst."], "search": "The learned potential PET-MAD relaxed 112 starts, and then 64 changes to the lowest. Another learned potential relaxed the lowest again, with more starts. DFT relaxed 5 of the proposed structures.", "reaction": "3 CH4(g) + NH3(g) → CH2C(CH2)N* + 5.5 H2(g)", "its_energy_eV": {"covered": {"rev-vdW-DF2": 3.05, "r²SCAN+rVV10": 3.4, "optB88-vdW": 2.71, "RPBE": 4.33, "range": "1.62 eV, 48% of their mean size (0.69 eV without RPBE)", "signs": "agree"}, "clean": {"rev-vdW-DF2": 2.84, "r²SCAN+rVV10": 3.15, "optB88-vdW": 2.7, "RPBE": 4.04}}, "rise_from_the_clean_face_eV": {"rev-vdW-DF2": 0.21, "r²SCAN+rVV10": 0.25, "optB88-vdW": 0.0, "RPBE": 0.29, "range": "0.29 eV, 155% of their mean size (0.25 eV without RPBE)", "signs": "too near zero to tell"}, "in_rev-vdW-DF2": {"bonded": "C to 1 Si (×2); N to 1 Si", "bonded_on_the_clean_face": "C to 1 Si (×2); N to 1 Si", "bonds_to_the_slab_Å": {"C1–Si(l)": [1.96], "C5–Si(l)": [1.99], "N8–Si(l)": [1.71]}, "own_bonds_Å": {"C1–H2": 1.1, "C1–H3": 1.1, "C1–C4": 1.5, "C4–C5": 1.48, "C5–H6": 1.1, "C5–H7": 1.1, "C4–N8": 1.3}, "bader_charge_e": -1.96, "bader_charges_e": {"C1": -0.59, "H2": 0.03, "H3": 0.05, "C4": 0.63, "C5": -0.55, "H6": 0.04, "H7": 0.03, "N8": -1.6}, "work_function_eV": {"the_layer_alone": 4.77, "with_it": 4.25}, "structure_Å": "C1 0.00 0.00 4.95; H2 0.57 0.71 5.56; H3 -1.03 -0.12 5.32; C4 0.70 -1.31 4.72; C5 2.16 -1.17 4.49; H6 2.71 -2.12 4.57; H7 2.63 -0.38 5.09; N8 0.00 -2.36 4.40; Si(l) -0.01 0.52 3.06; Si(l) 2.07 -0.60 2.58; Si(l) 0.10 -3.42 3.05"}, "doubts": ["Some of these results are doubtful; see the notes after them."], "notes_on_the_results": {"doubts": ["CH2C(CH2)N* moves an atom of the slab or the layer by 1.4 Å, so it doesn't simply lie on the face as that was cut."]}, "run_times": ["a search for a fragment's layers with the learned potential PET-MAD (129 atoms): 3,088 s on 16 vCPUs (AMD EPYC).", "anneals by molecular dynamics, and relaxations with a learned potential, and not DFT (126 atoms): 99 s on one shared H100.", "relaxations with a learned potential, and not DFT, 2 runs (126 to 134 atoms): 1 to 47 s each on one shared H100.", "rev-vdW-DF2 relaxation of a slab in our DFT code, 7 runs (126 to 134 atoms): 85 to 339 s each on 16 vCPUs (AMD EPYC, Intel Xeon).", "rev-vdW-DF2 single point on a slab in our DFT code, with a search for lower electronic states, 5 runs (126 to 134 atoms): 62 to 703 s each on 16 vCPUs (AMD EPYC, Intel Xeon).", "a search for a fragment's poses with the learned potential PET-MAD (134 atoms): 1,056 s on 16 vCPUs (AMD EPYC).", "r²SCAN+rVV10 single point on a slab in our DFT code, with a search for lower electronic states, 2 runs (126 to 134 atoms): 443 to 731 s each on 16 vCPUs (Intel Xeon).", "optB88-vdW single point on a slab in our DFT code, with a search for lower electronic states, 2 runs (126 to 134 atoms): 143 to 232 s each on 16 vCPUs (Intel Xeon).", "RPBE single point on a slab in our DFT code, with a search for lower electronic states, 2 runs (126 to 134 atoms): 53 to 68 s each on 16 vCPUs (AMD EPYC).", "rev-vdW-DF2 force constants of an adsorbate by finite differences in our DFT code, 2 runs (134 atoms): 602 to 946 s each on 16 vCPUs (Intel Xeon)."]}